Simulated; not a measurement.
{"formula": "RbLiS", "space_group": "P4/nmm", "property": "Seebeck coefficient against doping and temperature", "of": {"carriers": "holes"}, "method": {"name": "Boltzmann equation at a constant relaxation time, on r²SCAN's bands with spin–orbit coupling", "program": "The DFT code and BoltzTraP2 26.3.1", "known_error": "In our only tests with gaps over 1 eV in r²SCAN, on three oxides and TiCoSb, whose gaps reach 2.2 eV, it fell short of all 14 measured coefficients, typically by a third."}, "notes": ["BoltzTraP2 interpolated the bands from 98 k-points that symmetry leaves distinct, and misses further points near the edges by about 3 meV.", "Each mass is that of one parabolic band with as many holes and the same conductivity or Seebeck coefficient.", "The values without an axis are for grains of all orientations side by side.", "While one sign of carrier conducts, the coefficient depends on how the relaxation time changes with energy, and not on its length. The second set of values has scattering in proportion to the density of states, which in doped crystals missed measurements by more, nearly always falling short, and sometimes had the wrong sign.", "Doping only moves the Fermi level in the static crystal's bands, which is crude at 10²¹ per cm³. Phonon drag and polarons are left out, and whether the crystal can be so doped or so heated isn't calculated.", "The remaining notes are on the crystal's structure and ground state.", "The gap in r²SCAN is typically 20 to 30% too narrow, by our tests."], "caution": "Some of these results are doubtful; see the notes after them.", "values": {"net_doping_per_cm3": [1e+18, 1e+19, 1e+20, 1e+21], "seebeck_coefficient_microvolt_per_K": {"300 K": [608, 412, 235, 108], "600 K": [752, 554, 360, 187], "900 K": [820, 622, 425, 237]}, "seebeck_coefficient_with_scattering_by_density_of_states_microvolt_per_K": {"300 K": [498, 302, 128, 26], "600 K": [635, 437, 246, 93], "900 K": [721, 523, 328, 156]}, "seebeck_coefficient_by_axis_microvolt_per_K": {"a": {"300 K": [609, 413, 236, 106], "600 K": [753, 555, 361, 188], "900 K": [821, 623, 426, 238]}, "c": {"300 K": [590, 394, 222, 135], "600 K": [746, 548, 355, 179], "900 K": [806, 608, 410, 220]}}, "conductivity_over_relaxation_time_1e18_per_ohm_m_s": {"300 K": [0.016, 0.16, 1.5, 13], "600 K": [0.012, 0.12, 1.2, 10], "900 K": [0.0097, 0.097, 0.96, 9.0]}, "conductivity_over_relaxation_time_by_axis_1e18_per_ohm_m_s": {"a": {"300 K": [0.023, 0.23, 2.1, 18], "600 K": [0.017, 0.17, 1.6, 14], "900 K": [0.014, 0.14, 1.3, 13]}, "c": {"300 K": [0.0035, 0.034, 0.3, 2.5], "600 K": [0.0024, 0.024, 0.23, 2.0], "900 K": [0.0018, 0.018, 0.18, 1.7]}}, "fermi_level_below_the_valence_band_top_eV": {"300 K": [-0.11, -0.05, 0.02, 0.12], "600 K": [-0.3, -0.18, -0.06, 0.08], "900 K": [-0.53, -0.35, -0.17, 0.02]}, "conductivity_mass_in_electron_masses": {"300 K": [1.7, 1.7, 1.8, 2.2], "600 K": [2.4, 2.4, 2.4, 2.7], "900 K": [2.9, 2.9, 2.9, 3.1]}, "seebeck_mass_in_electron_masses": {"300 K": [2.4, 2.5, 2.8, 4.0], "600 K": [3.7, 3.7, 3.8, 4.3], "900 K": [4.2, 4.2, 4.2, 4.4]}, "highest_power_factor_over_relaxation_time_1e10_W_per_m_K2_s": {"300 K": 15, "600 K": 36, "900 K": 50}, "doping_at_that_power_factor_per_cm3": {"300 K": 9e+20, "600 K": 1e+21, "900 K": 1e+21}, "seebeck_coefficient_at_that_power_factor_microvolt_per_K": {"300 K": 116, "600 K": 187, "900 K": 237}, "gap_of_these_bands_eV": 3.39}, "structure": {"origin_choice": 2, "cell": {"a": 4.41, "c": 7.266}, "sites": [["Rb", "2c", 0.25, 0.25, 0.3407], ["Li", "2a", 0.75, 0.25, 0], ["S", "2c", 0.25, 0.25, 0.8247]], "relaxed_in": "r²SCAN", "starting_structure": "a measured one from the Crystallography Open Database"}, "ground_state": {"method": "r²SCAN", "program": "dft", "energy_above_hull_meV_per_atom": 0, "magnetic_order": "none"}, "notes_on_the_results": {"notes": ["The bands have a gap of 3.39 eV, against a gap of 3.42 eV without spin–orbit coupling.", "Within 0.3 eV of their top, the valence bands have maxima at Z (one valley), at Z (one valley, 0.06 eV lower), at a point near k = (0.25, 0, 0) (one valley, 0.14 eV lower), at a point near k = (0.17, 0, 0) (one valley, 0.21 eV lower) and further off at other points. Here k is in the reciprocal axes of the conventional cell. Valleys with a barrier of under 15 meV between them count as one.", "The highest power factor is sought among the dopings of 10¹⁷ to 10²¹ per cm³ that give the coefficient the carriers' own sign, and leave the Fermi level within 0.5 eV of the gap. At 600 and 900 K it is still rising at one of those limits.", "The remaining notes are on the crystal's structure and ground state.", "Learned potentials relaxed some other structures of this formula and put them higher, and DFT didn't calculate them, so one may still be lower."]}, "run_times": {"this_property": ["r²SCAN+SOC single point with band energies, 2 runs (6 atoms, 64 k-points): 6 s (bands at 40 k-points) and 8 s (bands at 65 k-points) on 16 vCPUs (AMD EPYC).", "r²SCAN+SOC single point with band energies (6 atoms, 64 k-points, bands at 21 k-points): 10 s on 4 vCPUs (AMD EPYC).", "BoltzTraP2, band interpolation and Boltzmann transport (6 atoms, 7 bands, 98 irreducible k-points): 6 s on 4 vCPUs (AMD EPYC).", "BoltzTraP2, band interpolation and search for valleys (6 atoms, 7 bands, 98 irreducible k-points): 4 s on 4 vCPUs (AMD EPYC).", "Together these used 5.1 vCPU-minutes."]}}